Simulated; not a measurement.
{"formula": "CuGa2O(SeO3)3", "space_group": "Pmna", "property": "effective masses", "method": {"name": "r²SCAN without spin–orbit coupling or phonons, as the bare bands' conductivity masses, averaged over each edge's carriers at 300 K", "program": "The DFT code and BoltzTraP2 26.3.1"}, "notes": ["A carrier's mass is the harmonic mean over directions.", "The distance to the next band is the least at one k-point, among the states within 0.1 eV of the edge.", "The moments are held in their order, which a real crystal may have lost at 300 K. Another order, even of nearly the same energy, can halve or double a heavy mass.", "Values are capped at 50 mₑ. A heavier mass is only rough, and the interpolation's noise can make it far too light.", "Coordinates of k are in the reciprocal axes of the conventional cell.", "The remaining notes are on the crystal's structure and ground state.", "r²SCAN binds monovalent Cu in oxides too weakly against divalent Cu and the metal, by about 0.1 eV for each Cu atom in our test against measurement. So it makes Cu₂O unstable against CuO and Cu, though the real one is stable.", "r²SCAN can choose the wrong magnetic order, or give one to a crystal that really has none."], "caution": "Some of these results are doubtful; see the notes after them.", "values": {"electron_mass_mₑ": 17, "electron_masses_by_direction_mₑ": {"along a": 5.9, "along c": "over 50", "along b": "over 50"}, "electron_density_of_states_mass_mₑ": 9.0, "effective_density_of_conduction_states_at_300_K_per_cm3": 6.8e+20, "conduction_bottom_at": "Γ", "distance_to_the_next_conduction_band_of_its_spin_eV": 0.05, "hole_mass_mₑ": 4.4, "hole_masses_by_direction_mₑ": {"along a": 1.5, "along b": "over 50", "along c": "over 50"}, "hole_density_of_states_mass_mₑ": 6.2, "effective_density_of_valence_states_at_300_K_per_cm3": 3.8e+20, "valence_top_at": "zone-boundary point k = (0, 0, 0.5)", "distance_to_the_next_valence_band_of_its_spin_eV": 0.52}, "structure": {"cell": {"a": 6.625, "b": 9.745, "c": 13.099}, "sites": [["Cu", "4g", 0.25, 0.1643, 0.25], ["Ga", "4g", 0.25, 0.7204, 0.25], ["Ga", "4h", 0, 0.492, 0.6236], ["Se", "4h", 0, 0.0517, 0.8798], ["Se", "4h", 0, 0.1952, 0.4682], ["Se", "4h", 0, 0.4254, 0.1337], ["O", "4h", 0, 0.0504, 0.2283], ["O", "4h", 0, 0.3716, 0.2597], ["O", "4h", 0, 0.3318, 0.7025], ["O", "4h", 0, 0.3758, 0.4841], ["O", "8i", 0.1976, 0.4618, 0.8676], ["O", "8i", 0.2009, 0.1551, 0.8583], ["O", "8i", 0.2068, 0.1769, 0.3935]], "relaxed_in": "r²SCAN", "starting_structure": "a measured one from the Crystallography Open Database"}, "ground_state": {"method": "r²SCAN", "program": "dft", "energy_above_hull_meV_per_atom": 11, "magnetic_order": "antiferromagnetic", "kind_of_order_is_decided_in_this_method": false}, "notes_on_the_results": {"notes": ["Electrons, whose edge lies at Γ: 5.86 mₑ along a, 310 along c and 490 along b, with a harmonic mean of 17.0. Their density-of-states mass, with all bands and valleys, is 9.02 mₑ. At the edge's own wavevector, the next band of its spin lies 0.14 eV higher. Among the states within 0.1 eV of the edge, that vertical distance falls to about 0.05 eV.", "The valence band comes within 0.02 eV of its top at Γ too.", "Holes, whose edge lies at the zone-boundary point k = (0, 0, 0.5): 1.48 mₑ along a, 240 along b and over 12000 along c, with a harmonic mean of 4.43. Their band comes within 0.02 eV of that edge at Γ, where the gap counts as direct. Their density-of-states mass, with all bands and valleys, is 6.15 mₑ. At the edge's own wavevector, the next band of its spin lies 0.60 eV lower. Among the states within 0.1 eV of the edge, that vertical distance falls to about 0.52 eV.", "HSE06 puts the conduction bottom at zone-boundary point k = (0, 0.5, 0), so the electrons' masses may differ from these.", "HSE06 puts the valence top at zone-boundary point k = (0, 0.5, 0), so the holes' masses may differ from these.", "The gap of these bands, 0.85 eV, is well under HSE06's, 3.40, but HSE06 can overstate the gaps of such compounds, so either may be the nearer.", "The remaining notes are on the crystal's structure and ground state.", "The crystal's relaxation moved far from the starting structure.", "The magnetic order is undecided, since the lowest states are too close to rank with confidence.", "Without a U, the gap in r²SCAN of a compound with moments on an open d shell can be several times too narrow."], "on_the_method": {"known_error": "We have no test on magnets or on bands as narrow as its electrons' and holes', whose masses depend strongly on the functional, and whose real carriers often hop as small polarons."}}, "run_times": {"this_property": ["r²SCAN single point with band energies, 7 runs (64 atoms, 48 k-points, spin-polarised): from 1.9 min (bands at 24 k-points) to 11 min (bands at 160 k-points) on 16 vCPUs (AMD EPYC), summing to 55 min.", "BoltzTraP2, band interpolation and Boltzmann transport (64 atoms, 8 bands, 203 irreducible k-points): 4 s on 4 vCPUs (AMD EPYC).", "Together these used 15 vCPU-hours."]}}